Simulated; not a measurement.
{"formula": "In0.75Lu1.25O3", "space_group": "Ia-3", "property": "random alloy", "of": {"alloy": "(In1-xLux)2O3", "x": 0.625}, "method": {"name": "r²SCAN on a special quasirandom cell of 120 atoms, at 0 K and without the entropy of mixing; the gap is HSE06's without spin–orbit coupling, self-consistent on one k-point, plus what a dense mesh adds in the end members, and with degenerate band edges averaged", "program": "The DFT code, and icet 4.0 for the arrangement"}, "notes": ["The distances are means over each shared site's 6 nearest atoms.", "In is spread evenly over 2 kinds of site, though real atoms may prefer one.", "The formation energy is relative to hcp Lu (ferromagnetic in r²SCAN, unlike the real metal; the moments lower it by about 25 meV per atom), tetragonal In and O₂ molecules.", "Our list of phases has no other structure of this formula, so none was compared."], "caution": "Some of these results are doubtful; see the notes after them.", "values": {"band_gap_eV": 4.05, "band_gap_with_spin_orbit_eV": null, "gap_type": null, "bowing_at_this_x_eV": null, "end_members_gaps_in_this_structure_eV": {"In2O3": 2.6, "Lu2O3": 5.36}, "mixing_energy_meV_per_atom": 23.4, "interaction_parameter_eV_per_shared_site": 0.25, "formation_energy_eV_per_atom": -3.083, "density_g_per_cm3": 8.59, "volume_Å3_per_atom": 13.63, "volume_above_vegards_law_percent": 0.3, "mean_nearest_neighbour_distances_Å": {"In–O": 2.2, "Lu–O": 2.23}}, "structure": {"cell": {"a": 10.294}, "sites": [[{"In": 0.375, "Lu": 0.625}, "8a", 0, 0, 0], [{"In": 0.375, "Lu": 0.625}, "24d", 0.2829, 0, 0.25], ["O", "48e", 0.0969, 0.1418, 0.6303]], "relaxed_in": "r²SCAN", "starting_structure": "one between the relaxed In2O3 and Lu2O3, both begun in the structure of In2O3, which is a measured one from the Crystallography Open Database"}, "ground_state": {"method": "r²SCAN", "program": "dft", "energy_above_hull_meV_per_atom": 23}, "notes_on_the_results": {"notes": ["The valence top has only 46% of its weight at Γ, unlike an end member's, so the gap counts as neither direct nor indirect. It may be narrower in a larger cell.", "The gap with spin–orbit coupling has no value, since the coupling was calculated in r²SCAN, whose valence top here is probably Lu's 4f level, which HSE06 puts deeper.", "The bowing has no value, since a band edge is unlike the end members'. Taken as they stand, the gaps would give 1.16 eV.", "The structure is the supercell's average, in In2O3's symmetry, and the atoms lie up to 0.06 Å from its sites. A learned potential took the relaxation's first steps, and DFT finished it."], "on_the_method": {"known_error": "In our tests on crystals other than halides to which it gave 4 to 6 eV, HSE06 missed 14 measured band gaps by 0.4 eV on average, nearly always too narrow, and 28 edges of absorption by as much, either way."}}, "run_times": {"this_property": ["The learned potential PET-MAD, first guess at the structure, which DFT may not use, 2 runs (40 atoms): 12 to 16 s each on 4 vCPUs (Intel Xeon).", "r²SCAN single point, 4 runs (40 atoms): from 15 s (24 k-points) to 88 s (3×3×3 k-mesh, spin-polarised) on 4 vCPUs, summing to 3.0 min.", "r²SCAN single point (40 atoms, 5×5×5 k-mesh): 3 s on one H100 GPU.", "r²SCAN single point, 2 runs (40 atoms): 24 s (5×5×5 k-mesh) and 39 s (3×3×3 k-mesh, spin-polarised) on 16 vCPUs (AMD EPYC).", "r²SCAN relaxation (40 atoms, 3×3×3 k-mesh, 6 steps): 6 s on one H100 GPU.", "r²SCAN relaxation, 4 runs: from 29 s (40 atoms, 3×3×3 k-mesh, 2 steps) to 12 min (120 atoms, 2×2×2 k-mesh, 4 steps) on 16 vCPUs, summing to 15 min.", "r²SCAN single point with band energies (40 atoms, 3×3×3 k-mesh, bands at 25 k-points): 3 s on one H100 GPU.", "r²SCAN single point with band energies, 4 runs (40 atoms, bands at 2 k-points): from 14 s (3×3×3 k-mesh) to 29 s (3 k-points) on 4 vCPUs, summing to 84 s.", "r²SCAN single point with band energies, 2 runs: 29 s (40 atoms, 3×3×3 k-mesh, bands at 25 k-points) and 13 min (120 atoms, 1 k-point, bands at 13 k-points) on 16 vCPUs.", "The learned potential PET-MAD, relaxations of the shaken end members, with the choice of their supercell (120 atoms): 64 s on 4 vCPUs (Intel Xeon).", "HSE06 single point with band energies, 2 runs (40 atoms, 3×3×3 k-mesh, bands at 2 k-points): 2.2 to 4.2 min each on 32 vCPUs (Intel Xeon).", "HSE06 single point with band energies, 2 runs (40 atoms, 3 k-points, bands at 2 k-points): 4.5 to 9.5 min each on 16 vCPUs (Intel Xeon).", "icet and the learned potential PET-MAD, search for a special quasirandom structure, and its relaxation to start DFT from (120 atoms): 53 s on 4 vCPUs (Intel Xeon).", "r²SCAN+SOC single point with band energies, 2 runs (40 atoms, 3 k-points, bands at 2 k-points): 4.7 to 13 min each on 4 vCPUs (Intel Xeon).", "r²SCAN+SOC single point with band energies (120 atoms, 1 k-point, bands at 1 k-point): 2.1 h on 16 vCPUs (Intel Xeon).", "HSE06 single point with unfolded bands (120 atoms, 1 k-point, bands at 1 k-point): 15 min on 32 vCPUs (AMD EPYC).", "HSE06 single point with unfolded bands (120 atoms, 1 k-point, bands at 1 k-point): 52 min on 60 vCPUs (Intel Xeon).", "Together these used 110 vCPU-hours and 11 s of an H100.", "Its runs, timed or not, include those on its pure end members."]}}